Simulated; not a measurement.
{"formula": "Ca3In2Si3O12", "space_group": "Ia-3d", "property": "point defect", "of": {"defect": "Li on Ca's site"}, "method": {"name": "r²SCAN supercell at one k-point, searched from several starting structures in PBEsol, corrected for its size, and set against HSE06's band edges", "program": "VASP 6.6.1, with our DFT code for the band edges and the permittivity, and pydefect 0.10.1 for the correction", "known_error": "Twenty-four acceptors' levels were 0.26 eV from measured ones on average, and mostly too deep, and localised holes were up to 0.8 eV too deep; formation energies were 0.5 eV off for Schottky and Frenkel pairs, nearly all in halides, and a like calculation of neutral oxygen vacancies was 0.8 eV off."}, "notes": ["Charges from +1 to −1 were calculated, in a supercell of 80 atoms whose images lie 10.7 Å apart. There, at one mean-value k-point, away from Γ, VASP relaxed twelve defect structures with PBEsol, and then, with r²SCAN, the best at each charge that the defect held. A relaxation stops, often at its first step in the second functional, once it is predicted to gain under 4 meV more in the first or 8 meV in the second, and that gain is counted. One that runs out of steps may have up to 50 meV left. The size correction (after Kumagai and Oba) uses a static permittivity of 9.6.", "The remaining notes are on the crystal's structure and ground state.", "The gap in r²SCAN is typically 20 to 30% too narrow, by our tests."], "caution": "Some of these results are doubtful; see the notes after them.", "values": {"host_band_gap_eV": 5.66, "stable_charges": [0, -1], "further_charges_may_be_stable": true, "transition_levels": [{"charges": "0/-1", "above_valence_band_eV": 1.71, "below_conduction_band_eV": 3.96, "kind": "hole localised at the defect"}], "formation_energy_with_fermi_level_at_valence_band_top_eV": {"+1": 2.72, "0": 1.86, "-1": 3.56}, "formation_energy_with_fermi_level_in_mid_gap_eV": 0.73, "growth_for_these_energies": {"favours_the_defect": "most", "chemical_potentials_from_elements_at_0_K_eV": {"Li": -3.11, "Ca": -6.25}, "in_equilibrium_with": ["O₂ gas at 1000 K and 1 bar", "solid Li₂Si₂O₅ from the Materials Project", "solid LiInSiO₄ from the Materials Project"]}, "unpaired_electrons": {"0": 1, "-1": 0}, "capture_of_a_carrier": {"charge_before": 0, "captures": "electron", "zero_phonon_line_eV": 3.96, "relaxation_energy_eV": 1.34, "mean_phonon_energy_meV": 66, "huang_rhys_factor": 20.3, "classical_barrier_to_nonradiative_capture_eV": 1.27, "emission_peak_if_radiative_eV": 2.62, "emission_width_at_300_K_eV": 0.76}}, "structure": {"cell": {"a": 12.331}, "sites": [["Ca", "24c", 0.125, 0, 0.25], ["In", "16a", 0, 0, 0], ["Si", "24d", 0.375, 0, 0.25], ["O", "96h", 0.0404, 0.0528, 0.6611]], "relaxed_in": "r²SCAN", "starting_structure": "a calculated one from the Materials Project"}, "ground_state": {"method": "r²SCAN", "program": "our DFT code", "energy_above_hull_meV_per_atom": 0, "magnetic_order": "none"}, "notes_on_the_results": {"notes": ["Aligned by the mean electrostatic potential, HSE06's valence-band top lies 0.81 eV below r²SCAN's, and its conduction-band bottom 0.27 eV above r²SCAN's, whose gap is 4.59 eV with the supercell's settings. Unless it is said below, a deep level stays put while those edges move, so its depth changes by that edge's shift.", "At the level (0/−1) the hole is localised on a single O (one with 1 Ca, 1 In, 1 Li and 1 Si neighbours). Its energy is taken from the orbital that it empties, in the distorted cell with that orbital filled, since r²SCAN would spread it out, and moves with the valence-band top from r²SCAN to HSE06. It isn't known whether the defect can turn positive, since no starting structure put a second hole into the first one's distortion.", "At a charge of −1, it has 5 O at 2.09 to 2.53 Å, where Ca had 8 O at 2.41 to 2.52 Å (of which 3 O are now 2.71 to 3.07 Å away), and lies 0.5 Å off the site. At a charge of 0 the defect has the localised hole. 69% of its orbital is on one O, with 24% in all on two more O nearby. The first O's bond to Si, of 1.64 Å, lengthens by 0.05 Å, its bond to In, of 2.13 Å, lengthens by 0.16 Å, its bond to Li, of 2.41 Å, lengthens by 0.52 Å, and its bond to Ca, of 2.43 Å, lengthens by 0.13 Å. The O moves 0.24 Å relative to those neighbours.", "At a charge of 0 the defect can capture an electron from the conduction-band bottom, which frees 3.96 eV. The atoms then move, by 2.6 amu^½ Å in mass-weighted distance, and give 1.34 eV to phonons, so the emission peaks at 2.62 eV. Of that relaxation, 0.40 eV is the correction for the cell's size, mostly for the ions' polarisation beyond it. The motion and its forces are only those within the cell. By the forces that set off that motion, the phonons' mean energy is 66 meV, and so the Huang–Rhys factor is 20. That makes the band 0.70 eV wide at half its height in the cold, and 0.76 eV at 300 K. The two states' parabolas cross 1.3 eV up, which is the classical barrier to capture without light. Any error in HSE06's gap passes into these energies. Stiff modes rule the phonons' mean energy, so the Huang–Rhys factor is a lower bound. In our tests in GaN, this method's emission peaks were 0.15 to 0.9 eV too low.", "By this method a hole also traps itself in the perfect crystal, by 0.88 eV, so no more than the rest of its depth binds it to the defect.", "O₂ is taken as no richer than at 1000 K and 1 bar, and all else is at 0 K. With the Fermi level less than 2.10 eV below the conduction-band bottom its energy is below zero, so it would form until it had pushed the Fermi level back.", "Only the nearest neighbours are listed, so longer bonds may be left out. HSE06 often makes so wide a gap too narrow, by a few tenths of an eV or, in the widest, by over 2 eV, so levels may lie further from one edge or both than is given, and one just inside the true gap may be missed. The edges' error also passes into the formation energies of charged states, and of those with a shallow or localised carrier."]}, "run_times": {"this_property": ["Our DFT code, r²SCAN single point (80 atoms, 3×3×3 k-mesh): 11 s on 16 vCPUs (AMD EPYC).", "Our DFT code, HSE06 single point (80 atoms, 2×2×2 k-mesh): 2.9 min on 32 vCPUs (AMD EPYC).", "Our DFT code, r²SCAN single point with band energies (80 atoms, 3×3×3 k-mesh, bands at 4 k-points): 12 s on 16 vCPUs (AMD EPYC).", "Our DFT code, r²SCAN DFPT Γ-point phonons, permittivity and Born charges with their ground state (80 atoms, 3×3×3 k-mesh, further k-points of its own for the field's response): 5.4 min on 16 vCPUs (AMD EPYC).", "pydefect, finite-size charge corrections, 23 runs: 2 to 3 s each on 4 vCPUs (AMD EPYC), summing to 57 s.", "Its runs, timed or not, include those on the perfect crystal, and any on an element, but not those behind its hull of competing phases."]}}